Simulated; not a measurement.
{"formula": "La2Ag2O2TeSe", "space_group": "P4mm", "property": "Bader charges", "method": {"name": "r²SCAN, with Bader's analysis of the density", "program": "our DFT code", "known_error": "In our tests on over 100 crystals, our DFT code's and VASP's mean charges of an element differed by 0.01 e in the median, and by about 0.3 e at most, in perchlorates, where our DFT code's match a calculation with all the electrons."}, "notes": ["A Bader charge is not an oxidation state: in a salt it's usually smaller, and in an alloy it also counts how the atoms share the space.", "Our own script averages the atoms' charges, and gives any maximum of the density on a bond between two like atoms of a non-metal or metalloid to those atoms.", "The values leave out spin–orbit coupling.", "The remaining notes are on the crystal's structure and ground state.", "r²SCAN puts Cu's and Ag's filled d levels too high, so such a compound's gap is typically 0.6 to 1.1 eV too narrow, and can close.", "With spin–orbit coupling a gap in r²SCAN is usually too narrow, so it needn't be nearer the real one than the gap without."], "structure": {"cell": {"a": 4.183, "c": 9.701}, "sites": [["Ag", "2c", 0.5, 0, 0], ["La", "1a", 0, 0, 0.3555], ["La", "1b", 0.5, 0.5, 0.5995], ["O", "2c", 0.5, 0, 0.4788], ["Te", "1a", 0, 0, 0.7943], ["Se", "1b", 0.5, 0.5, 0.1888]], "relaxed_in": "r²SCAN", "starting_structure": "a calculated one from the Open Quantum Materials Database"}, "values": {"mean_charges_e": {"Ag": 0.21, "La": 2.04, "O": -1.35, "Te": -0.82, "Se": -0.97}, "mean_basin_volumes_Å3": {"Ag": 19.7, "La": 20.1, "O": 13.6, "Te": 34.9, "Se": 28.2}}, "ground_state": {"method": "r²SCAN", "program": "our DFT code", "energy_above_hull_meV_per_atom": 3, "magnetic_order": "none"}, "run_times": {"this_property": ["Our DFT code, r²SCAN single point with Bader charges (8 atoms, 256 k-points): 23 s on 4 vCPUs (AMD EPYC)."]}}